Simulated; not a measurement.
{"property": "XPS core-level shifts at a defect", "host": "zinc-blende ZnS", "formula": "ZnS", "space_group": "F-43m", "defect": "Ag on a site of Zn next to Al on a site of Zn", "symbol": "Ag_Zn–Al_Zn(0)", "charge": 0, "series": ["Core-level shifts of Al in zinc-blende ZnS", "Core-level shifts of Ag in zinc-blende ZnS", "Core-level shifts of the host's atoms around a guest on a site of Zn next to Al on a site of Zn in zinc-blende ZnS"], "method": "Every value is calculated by DFT, and not measured, in the plane-wave PAW program VASP 6.6.1. The cell has 216 sites, on a lattice from r²SCAN in our DFT code, with one mean-value k-point, a cutoff of 320 eV, a finer grid for the density than usual and the PAW files Ag, Al_GW, S_GW and Zn. The start is the lowest state of this charge in an earlier search of many sites, shapes and spins, in r²SCAN and HSE06. Its relaxation is in the meta-GGA r²SCAN, as a closed shell. That state's bonds, charges and core levels are used to choose at most three atoms, within 5.5 Å of the defect. On that structure, r²SCAN, the screened hybrid HSE06 and the GGA PBEsol give each one's binding energy as the difference of two total energies (ΔSCF), without and with a whole core hole. Its electron leaves the cell, the valence electrons relax, and the atoms and the other core electrons are held. The hole has no spin, and there is no spin–orbit coupling. Such an energy holds a constant of the PAW file, so only its shift is given, from a reference in the same supercell. Our own code aligns each cell with the perfect one by its far atoms' core levels, and takes out the potential of a charged defect's images, as Kumagai and Oba's point charges (Phys. Rev. B 89, 195205) in the crystal's calculated static permittivity. Bader charges are from critic2, with the smooth valence density summed in the whole density's basins, so they can differ from all-electron ones. The warm-ups start from neutral atoms' density, which in a charged cell draws a harmless warning from VASP's mixer (BRMIX).", "definitions": "A positive shift is to a higher binding energy. It's that between two peaks of one sample, with one Fermi level, in the limit of few defects. A defect that moves the Fermi level also moves all the peaks together, which isn't counted. A charged defect's own potential is counted, with no screening by free carriers or by a nearby defect of the other sign. The initial-state part is from the Kohn–Sham core level in the ground state, and the screening part is the rest, which is negative where the electrons screen the hole better than at the reference. The final state is the one that an SCF with a closed shell reached, and there are no satellites, widths or intensities. Few atoms lie beside a dilute defect, so a shift doesn't show that its peak could be seen. A small v is a vacancy.", "lab_check": "This method missed its lab check, whose mark was a mean miss of 25%. On 36 shifts of a host's atom with one or two known bonds changed, r²SCAN's mean miss was 0.63 eV, or 56% of the measured shifts' mean size (59% in HSE06 and 52% in PBEsol). Of the 34 that were measured at 0.3 eV or more, it gave 33 the right sign and 1 almost no shift, but it gave the smaller shift of Si–H in silicon the wrong sign. All are lines of O, C, Si, Ge or As, so no metal's line was checked, and none was measured at a lone defect in a bulk crystal. They are of the same bond at a surface, at an interface or in a film, where its strain, screening and charge differ. Our shift was too large in 13 of the 14 where our defect was charged (mostly O–H), and too small in 15 of the 22 where it was neutral. On 6 shifts between two forms of a guest, mostly in heavily doped or implanted samples, r²SCAN's mean miss was 2.55 eV (89%), with every sign right. Most of that miss is from two shifts in SiO₂ between forms of opposite charge, which it made about 2.5 times too large.", "known_error": "In our tests in r²SCAN, a cell about twice as large moved 35 shifts at 16 charged defects by a mean 0.02 eV (1.5% of their mean size) and at most 0.08, and 12 shifts at 6 neutral ones by a mean 0.04 eV (6%) and at most 0.15, at a deep defect in silicon. A cutoff of 600 eV with harder PAW files for the light elements moved 20 shifts by a mean 0.01 eV (0.7%). Like atoms' core levels in the perfect cells differ by up to 0.04 eV, and mostly by under 0.01, so a shift of under 0.1 eV means little. Searching 61 defects again, with three times the random moves, found a lower state at 7 of their 183 stable charges (4%).", "notes": ["In our tests on a few gas molecules, the frozen core of this PAW file for Al put two Al 2p shifts a mean 0.15 eV (12%) off all-electron ΔSCF's in PySCF.", "In our tests on a few gas molecules, the frozen core of this PAW file for S made S 2p shifts about 6% larger than all-electron ΔSCF's in PySCF."], "lines": [{"line": "Al 2p", "atom": "Al1", "which": "the defect's own Al", "neighbours_in_r²SCAN": "4 S at 2.23 to 2.28 Å", "Bader_charge_in_r²SCAN_e": 2.28, "against": "the line of Al_Zn(+1) in the same crystal", "shift_eV": {"r²SCAN": -0.49, "HSE06": -0.49, "PBEsol": -0.47}, "agreement_between_methods": "The three methods agree on the sign. They span 0.02 eV, or 4% of their mean size.", "parts_in_r²SCAN_eV": {"initial_state": -0.48, "screening": -0.01}, "alignment_and_images_included_in_r²SCAN_eV": -0.26, "reference_sites_in_r²SCAN": [{"neighbours": "4 S at 2.27 Å", "Bader_charge_e": 2.28}]}, {"line": "Ag 3d", "atom": "Ag2", "which": "the defect's own Ag", "neighbours_in_r²SCAN": "4 S at 2.48 to 2.51 Å", "Bader_charge_in_r²SCAN_e": 0.38, "against": "the line of Ag_Zn(-1) in the same crystal", "shift_eV": {"r²SCAN": 0.47, "HSE06": 0.48, "PBEsol": 0.45}, "agreement_between_methods": "The three methods agree on the sign. They span 0.03 eV, or 6% of their mean size.", "parts_in_r²SCAN_eV": {"initial_state": 0.47, "screening": 0.0}, "alignment_and_images_included_in_r²SCAN_eV": 0.3, "reference_sites_in_r²SCAN": [{"neighbours": "4 S at 2.49 Å", "Bader_charge_e": 0.37}]}, {"line": "S 2p", "atom": "S3", "which": "the S whose bonds the defect changes most, or one of several such, which is on or near a site of its own, 2.2 Å from the nearest part of the defect", "neighbours_in_r²SCAN": "1 Al at 2.23 Å, 2 Zn at 2.34 Å and 1 Ag at 2.51 Å", "Bader_charge_in_r²SCAN_e": -1.17, "against": "the line of S in the perfect crystal", "shift_eV": {"r²SCAN": 0.04, "HSE06": 0.06, "PBEsol": 0.03}, "agreement_between_methods": "The three methods agree that it's within 0.1 eV of zero. They span 0.03 eV.", "parts_in_r²SCAN_eV": {"initial_state": -0.04, "screening": 0.08}, "alignment_and_images_included_in_r²SCAN_eV": 0.04, "reference_sites_in_r²SCAN": [{"neighbours": "4 Zn at 2.33 Å", "Bader_charge_e": -0.94}]}], "structure_in_r²SCAN": {"shape": "One Al lies on a 4-fold site of Zn, with 4 S at 2.23 to 2.28 Å. One Ag lies on a 4-fold site of Zn, with 4 S at 2.48 to 2.51 Å. Those two atoms are 3.82 Å apart.", "largest_force_eV_per_Å": 0.02, "nearest_and_most_shifted_atoms": {"columns": "atom, x, y and z (Å from the defect's middle), Bader charge (e), and initial-state shift (eV; Ag 3d, Al 2p, S 2p and Zn 2p) from its own site in the perfect crystal, or for one of the defect's own atoms from its reference", "rows": ["Al1 -1.350 -0.011 1.354 +2.28 -0.48", "Ag2 1.351 0.011 -1.353 +0.38 +0.47", "S3 -0.117 -1.397 0.123 -1.17 -0.04", "S4 -2.683 -1.300 2.686 -1.17 +0.38", "S5 -0.029 1.324 2.652 -1.17 +0.36", "S6 -2.648 1.325 0.032 -1.17 +0.36", "S7 2.786 -1.420 -2.782 -0.91 -0.52", "S8 -0.077 1.442 -2.796 -0.91 -0.47", "S9 2.798 1.438 0.078 -0.91 -0.47", "Zn10 -1.309 2.735 -1.396 +0.94 -0.02", "Zn11 1.401 2.733 1.311 +0.94 -0.02", "Zn12 -4.048 -2.701 1.311 +0.94 +0.18", "Zn13 -1.307 -2.701 4.051 +0.94 +0.18", "Zn14 -1.374 -2.700 -1.356 +0.94 +0.03", "Zn15 1.362 -2.702 1.380 +0.94 +0.03", "Zn16 1.386 -2.686 -4.063 +0.94 -0.19", "Zn17 4.060 -0.010 -4.054 +0.94 -0.22", "Zn18 1.343 2.717 -4.064 +0.94 -0.20"]}, "references": {"Ag_Zn(-1)": "One Ag lies on a 4-fold site of Zn, with 4 S at 2.49 Å.", "Al_Zn(+1)": "One Al lies on a 4-fold site of Zn, with 4 S at 2.27 Å."}, "primitive_cell_Å": ["2.6951 -2.6951 0.0000", "-2.6951 0.0000 -2.6951", "2.6951 2.6951 0.0000"], "supercell_matrix": [[-3, 0, 3], [-3, 0, -3], [-3, -6, -3]], "nearest_image_Å": 16.2}, "run_times": ["r²SCAN relaxation in VASP, with core levels and a triplet's single point, 3 runs (216 atoms): 1,260 to 2,064 s each on 16 vCPUs (AMD EPYC, Intel Xeon).", "r²SCAN relaxation of the perfect cell in VASP, with core levels (216 atoms): 794 s on 16 vCPUs (Intel Xeon).", "r²SCAN single point in VASP, and its Bader charges in critic2, 4 runs (216 atoms): 1,098 to 1,267 s each on 16 vCPUs (AMD EPYC, Intel Xeon).", "r²SCAN single points without a core hole and with each, in VASP, from a semilocal warm-up, 4 runs (216 atoms): 1,325 to 7,344 s each on 16 vCPUs (AMD EPYC).", "HSE06 single point without a core hole, in VASP, from a semilocal warm-up, 4 runs (216 atoms): 3,284 to 4,058 s each on 16 vCPUs (AMD EPYC).", "HSE06 single point with a core hole, in VASP, from a semilocal warm-up, 6 runs (216 atoms): 3,167 to 5,111 s each on 16 vCPUs (AMD EPYC, Intel Xeon).", "PBEsol single points without a core hole and with each, in VASP, from a semilocal warm-up, 4 runs (216 atoms): 1,078 to 1,973 s each on 16 vCPUs (AMD EPYC).", "PBEsol single point without a core hole, in VASP, from a semilocal warm-up (216 atoms): 475 s on 16 vCPUs (AMD EPYC)."]}